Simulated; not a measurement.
{"subject": "A step of wet etching: the Si–H bond of Si(GeH₃)₂F–H, attacked in water by peracetic acid, as an oxidant, with 3 further water molecules", "context": "The cluster is a free molecule that stands for one site of SiGe, with no lattice to hold it. The etchant is met in mixtures of HF, H₂O₂ and acetic acid. Clusters and etchants are crossed systematically, so this needn't be a workable etch, and one step's rate isn't a film's etch rate.", "cluster_smiles": "F[Si:1]([GeH3])([GeH3])[H:2]", "etchant_smiles": "[OH:3][O:4]C(C)=O", "numbered_atoms": "1 is the centre, 2 leaves it, and 3 or an atom like it attacks, and parts from 4. Protons on N, O, S and halogens are free to move, so the names are of the starting forms.", "total_charge": 0, "method": {"search": "A learned potential (OrbMol-v2), with a correction for the solvent that we fitted to DFT, searched at random for the complexes, intermediates and saddles, with protons passing directly or by way of the other molecules. It kept only paths on which the named etchant breaks the named bond, though a water may bind the centre too, and which leave the cluster's other bonds whole. So an attack by another of the molecules, on another bond or on a capping group may be faster. Most of that search ran on a quicker network that we taught to copy the potential, which then refined the lowest. All structures are closed shells, so no path by way of radicals, or of the solid's own electrons and holes, was searched.", "structures_and_vibrations": "B3LYP-D4 in PySCF, in a C-PCM continuum of water with SMD's radii (but at least 2 Å for metals), then converged the lowest candidates, followed each saddle downhill to both its ends by relaxations in short steps, and gave the vibrations, by differences of its forces. Its basis is def2-SVP on H to F, and def2-TZVP on heavier atoms without the main groups' f functions, with diffuse functions on N, chalcogens and halogens. Every structure, vibration and energy here is from DFT or beyond. ", "energies": "Final energies are single points by PySCF, in the def2-TZVPD basis with density fitting, in SMD's continuum of water at 25 °C, with SMD18's radii for Br and I and at least 2 Å for each metal. Elements past Kr have def2's scalar-relativistic core potentials, and there is no other relativity, no spin–orbit coupling and no counterpoise correction. The second continuum is C-PCM, with 1.2 times the van der Waals radii (1.32 Å for H, and at least 2.4 Å for metals) and no surface tensions. The values in a vacuum are on the same structures. There most ions with two or more negative charges don't bind their last electrons, which only the basis holds in. CCSD(T) is a composite estimate of its basis limit in a vacuum, with ωB97M-V's solvation energy added: Hartree–Fock in quadruple zeta, MP2's correlation extrapolated from triple and quadruple zeta (both by PySCF), and Psi4's DLPNO-CCSD(T) less its local MP2 in triple zeta, with its normal cut-offs, but for a tight one on pairs and looser ones on triples. The bases are jun-cc-pV(n+d)Z for H, B to F and Al to Cl, cc-pwCVnZ for the d block, and aug-cc-pwCVnZ less its highest diffuse shell for the heavier p block, with core potentials from Cu on. The d block's outer cores and the heavier p block's d shells are correlated, and other cores are frozen. On 14 small reactions of ours, the local approximation was 0.014 eV (0.6% of their mean size) from canonical CCSD(T) on average, and at most 0.04 eV (3%), and bound every complex a little too weakly.", "charges_and_bond_orders": "Charges, Wiberg's bond orders (both in intrinsic atomic orbitals) and frontier levels are ωB97M-V's in SMD. Atoms are numbered by their lines in that point's own structure, and angles are in degrees.", "free_energies": "A free energy adds to each method's energy the zero-point and thermal terms of a rigid rotor and harmonic oscillator, with Grimme's free-rotor entropy for soft modes, at 1 mol/L. Each state is the lowest arrangement that was found for it, with no symmetry number or entropy of conformers, so values are for one bond. Changes of conformer and of hydrogen bonds, the moves of protons away from an intermediate's centre or within the reactants' and products' complexes, and a metal's uptake of water are all taken to be fast.", "barriers_and_rates": "The barrier is the largest rise in free energy along the path, from the separate reactants, their complex, or any intermediate that is reached before that rise's top. B3LYP-D4, with estimated thermal terms, judges which minima off the path are so reached. But where such a minimum seemed deep enough to raise the barrier, and its way in lay within about 30 kJ/mol of that top, ωB97M-V at 25 °C settles it for all methods. Every method's barrier is along the path that is lowest by ωB97M-V, which needn't be its own lowest. Rates are Eyring's, with no tunnelling or recrossing. The continuum is that of pure water at 25 °C at every temperature, which is a rough stand-in for a hot or concentrated bath, and its own entropy is counted in the energy. Bringing molecules together costs a gas's entropy here, so a barrier from the separate reactants probably grows too fast with temperature, by roughly 15 kJ/mol in 100 K, and these rates give no reliable activation energy."}, "known_errors": "These calculations missed their check against measurements, in every method. On 31 measured rates of molecules in water, ωB97M-V's barriers are 13 kJ/mol (17%) off on average, which is over a hundredfold in rate. It orders 49 of 53 clearly different pairs of molecules' rates rightly, but its differences are about as far off as the measured ones are large. Against 19 etch rates of Si, Ge and their compounds, each taken as one site's barrier, it's 27 kJ/mol (30%) off, and orders only 16 of 21 clear pairs rightly, so it doesn't predict selectivities. Its 22 activation energies are 30 kJ/mol (51%) too low on average. No molecule tested an oxidation, fluoride's attack on Si, or any bond of Si or Ge but Si–O, and nothing tested HfO₂, ZrO₂, a low-k film or any III–V compound but AlN. For Si–Si and Si–H bonds, ωB97M-V's barriers are 4 kJ/mol (5%) off on average against five etch rates of silicon, in baths with no oxidant. In our oxidations by peroxides, ωB97M-V is on average 14 kJ/mol (about 12% of the barrier) above CCSD(T) at 100 highest saddles whose O–O is over 1.7 Å, by up to 49, but on average level with it at 292 shorter ones. So a barrier with a long O–O is probably too high, and its choice between two mechanisms with unlike O–O lengths is unreliable. The products' complex is the lowest oxidised form that was found, which may lie further steps beyond the last saddle. In our own tests, three new searches in place of the one, with an earlier and less thorough way of following them up, moved 102 barriers by 4 kJ/mol (6%) on average, 13 of them by over 10, and by at most 26. Converging and vibrating the structures again in a triple-zeta basis on every atom moved 21 smaller cases' barriers by 1.2 kJ/mol (1.4%) on average, and by at most 4. The forces leave out the grid's response. Adding it, on a finer grid, moved 34 structures' free energies by 0.3 kJ/mol on average (0.4% of a typical barrier), and by at most 3.", "separate_reactants": {"about": "The zero of every level is the cluster alone at 1 mol/L, and the etchant together with its waters at 1 mol/L, each in the continuum.", "cluster": {"centre": "Si2", "centre's_charge": 0.81, "centre's_neighbours": [{"atoms": "Si2–H5", "group": "H, which leaves", "length_ang": 1.486, "bond_order": 0.92, "charge": -0.15}, {"atoms": "Si2–F1", "group": "F", "length_ang": 1.648, "bond_order": 0.59, "charge": -0.6, "hydrogen_bonds_accepted": 0, "angle_from_the_leaving_atom": 105}, {"atoms": "Si2–Ge3", "group": "GeH₃", "length_ang": 2.392, "bond_order": 0.97, "charge": 0.21, "angle_from_the_leaving_atom": 111}, {"atoms": "Si2–Ge4", "group": "GeH₃", "length_ang": 2.393, "bond_order": 0.97, "charge": 0.21, "angle_from_the_leaving_atom": 111}], "highest_filled_eV": -9.451, "lowest_empty_eV": 0.925}, "etchant_with_its_waters": {"molecules": "C₂H₄O₃ + 3 H₂O", "highest_filled_eV": -11.032}}, "mechanism": "oxidation in several steps", "lowest_path_found": [{"point": "the reactants' complex", "molecules": "C₂H₄O₃ + Ge₂SiH₇F + 3 H₂O", "free_energy_at_25_C_kJ_per_mol": {"ωB97M-V": 21.6, "PBE0-D3(BJ)": 25.8, "r²SCAN-D4": 23.8, "LC-ωPBE-D3(BJ)": 23.5, "ωB97M-V in C-PCM": 29.0}, "energy_without_thermal_terms_by_ωB97M-V_kJ_per_mol": -36.3, "centre": "Si2", "centre's_charge": 0.8, "centre's_neighbours": [{"atoms": "Si2–H5", "group": "H, which leaves", "length_ang": 1.481, "bond_order": 0.92, "charge": -0.15}, {"atoms": "Si2–F1", "group": "F", "length_ang": 1.663, "bond_order": 0.56, "charge": -0.61, "hydrogen_bonds_accepted": 0, "angle_from_the_leaving_atom": 102}, {"atoms": "Si2–Ge3", "group": "GeH₃", "length_ang": 2.398, "bond_order": 0.96, "charge": 0.2, "angle_from_the_leaving_atom": 114}, {"atoms": "Si2–Ge4", "group": "GeH₃", "length_ang": 2.395, "bond_order": 0.96, "charge": 0.21, "angle_from_the_leaving_atom": 114}]}, {"point": "saddle 1", "what": "Between the two ends of its descents, Si2–O6 forms, H25 moves from O13 to O11 and H29 moves from O6 to O13.", "unstable_mode_per_cm": "493i", "that_mode_mostly_changes": ["O13–H25", "O11–H25"], "free_energy_at_25_C_kJ_per_mol": {"ωB97M-V": 45.2, "PBE0-D3(BJ)": 43.6, "r²SCAN-D4": 34.4, "LC-ωPBE-D3(BJ)": 44.3, "ωB97M-V in C-PCM": 49.8}, "energy_without_thermal_terms_by_ωB97M-V_kJ_per_mol": -8.3, "centre": "Si2", "centre's_charge": 0.84, "centre's_neighbours": [{"atoms": "Si2–H5", "group": "H, which leaves", "length_ang": 1.489, "bond_order": 0.88, "charge": -0.17}, {"atoms": "Si2–F1", "group": "F", "length_ang": 1.742, "bond_order": 0.44, "charge": -0.67, "hydrogen_bonds_accepted": 0, "angle_from_the_leaving_atom": 93}, {"atoms": "Si2–Ge3", "group": "GeH₃", "length_ang": 2.402, "bond_order": 0.94, "charge": 0.17, "angle_from_the_leaving_atom": 120}, {"atoms": "Si2–Ge4", "group": "GeH₃", "length_ang": 2.403, "bond_order": 0.94, "charge": 0.17, "angle_from_the_leaving_atom": 121}, {"atoms": "Si2–O6", "group": "O(O)", "length_ang": 1.958, "bond_order": 0.38, "charge": -0.5, "hydrogen_bonds_accepted": 1, "angle_from_the_leaving_atom": 79}], "other_changing_bonds": [{"atoms": "O6–H29", "length_ang": 1.564, "bond_order": 0.17}, {"atoms": "O11–H25", "length_ang": 1.189, "bond_order": 0.44}, {"atoms": "O13–H25", "length_ang": 1.229, "bond_order": 0.4}]}, {"point": "intermediate 1", "what": "an adduct", "molecules": "Ge₂SiC₂H₁₀O₃F⁻ + H₃O⁺ + 2 H₂O", "free_energy_at_25_C_kJ_per_mol": {"ωB97M-V": 41.0, "PBE0-D3(BJ)": 39.7, "r²SCAN-D4": 30.5, "LC-ωPBE-D3(BJ)": 42.3, "ωB97M-V in C-PCM": 52.0}, "energy_without_thermal_terms_by_ωB97M-V_kJ_per_mol": -16.4, "centre": "Si2", "centre's_charge": 0.85, "centre's_neighbours": [{"atoms": "Si2–H5", "group": "H, which leaves", "length_ang": 1.487, "bond_order": 0.9, "charge": -0.18}, {"atoms": "Si2–F1", "group": "F", "length_ang": 1.751, "bond_order": 0.43, "charge": -0.67, "hydrogen_bonds_accepted": 0, "angle_from_the_leaving_atom": 92}, {"atoms": "Si2–Ge3", "group": "GeH₃", "length_ang": 2.414, "bond_order": 0.91, "charge": 0.17, "angle_from_the_leaving_atom": 123}, {"atoms": "Si2–Ge4", "group": "GeH₃", "length_ang": 2.401, "bond_order": 0.94, "charge": 0.16, "angle_from_the_leaving_atom": 118}, {"atoms": "Si2–O6", "group": "O(O)", "length_ang": 1.921, "bond_order": 0.4, "charge": -0.52, "hydrogen_bonds_accepted": 1, "angle_from_the_leaving_atom": 89}], "imaginary_modes_counted_as_real_per_cm": ["17i"]}, {"point": "saddle 2", "what": "Between the two ends of its descents, H5–O6 forms, Si2–H5 breaks, O6–O7 breaks and H28 moves from O13 to O10.", "unstable_mode_per_cm": "542i", "that_mode_mostly_changes": ["H5–O6", "O6–O7"], "free_energy_at_25_C_kJ_per_mol": {"ωB97M-V": 92.2, "PBE0-D3(BJ)": 76.7, "r²SCAN-D4": 45.3, "LC-ωPBE-D3(BJ)": 106.5, "ωB97M-V in C-PCM": 97.0}, "energy_without_thermal_terms_by_ωB97M-V_kJ_per_mol": 41.4, "centre": "Si2", "centre's_charge": 0.94, "centre's_neighbours": [{"atoms": "Si2–H5", "group": "H, which leaves", "length_ang": 1.579, "bond_order": 0.61, "charge": -0.19}, {"atoms": "Si2–F1", "group": "F", "length_ang": 1.726, "bond_order": 0.45, "charge": -0.61, "hydrogen_bonds_accepted": 1, "angle_from_the_leaving_atom": 161}, {"atoms": "Si2–Ge3", "group": "GeH₃", "length_ang": 2.398, "bond_order": 0.92, "charge": 0.16, "angle_from_the_leaving_atom": 95}, {"atoms": "Si2–Ge4", "group": "GeH₃", "length_ang": 2.403, "bond_order": 0.91, "charge": 0.15, "angle_from_the_leaving_atom": 93}, {"atoms": "Si2–O6", "group": "O(O)", "length_ang": 1.727, "bond_order": 0.64, "charge": -0.52, "hydrogen_bonds_accepted": 0, "angle_from_the_leaving_atom": 67}], "other_changing_bonds": [{"atoms": "H5–O6", "length_ang": 1.818, "bond_order": 0.16}, {"atoms": "O6–O7", "length_ang": 1.634, "bond_order": 0.73}, {"atoms": "O10–H28", "length_ang": 1.563, "bond_order": 0.17}, {"atoms": "O13–H28", "length_ang": 1.023, "bond_order": 0.65}], "other_imaginary_modes_counted_as_real_per_cm": ["59i"]}, {"point": "the products' complex", "molecules": "Ge₂SiH₇OF + C₂H₄O₂ + 3 H₂O", "free_energy_at_25_C_kJ_per_mol": {"ωB97M-V": -421.8, "PBE0-D3(BJ)": -416.6, "r²SCAN-D4": -416.4, "LC-ωPBE-D3(BJ)": -422.7, "ωB97M-V in C-PCM": -416.0}, "energy_without_thermal_terms_by_ωB97M-V_kJ_per_mol": -487.3, "centre": "Si2", "centre's_charge": 1.16, "centre's_neighbours": [{"atoms": "Si2–H5", "group": "H(O), which leaves", "length_ang": 2.302, "bond_order": 0, "charge": 0.39}, {"atoms": "Si2–F1", "group": "F", "length_ang": 1.642, "bond_order": 0.59, "charge": -0.59, "hydrogen_bonds_accepted": 0}, {"atoms": "Si2–Ge3", "group": "GeH₃", "length_ang": 2.392, "bond_order": 0.94, "charge": 0.2}, {"atoms": "Si2–Ge4", "group": "GeH₃", "length_ang": 2.404, "bond_order": 0.93, "charge": 0.17}, {"atoms": "Si2–O6", "group": "OH", "length_ang": 1.646, "bond_order": 0.8, "charge": -0.89, "hydrogen_bonds_accepted": 1}]}], "barrier": {"at_25_C_kJ_per_mol": {"ωB97M-V": 92.2, "PBE0-D3(BJ)": 76.7, "r²SCAN-D4": 45.3, "LC-ωPBE-D3(BJ)": 106.5, "ωB97M-V in C-PCM": 97.0}, "range_over_the_methods_kJ_per_mol": 61.2, "that_range_as_percent_of_ωB97M-V's_barrier": 66, "by_ωB97M-V_it_runs": "from the separate reactants to saddle 2", "its_parts_by_ωB97M-V_kJ_per_mol": {"energy_in_a_vacuum": 67.3, "the_continuum": -26.0, "zero_point_energy": -2.1, "thermal_enthalpy": 1.0, "minus_T_times_entropy": 51.9}, "the_same_rise_by_the_structures'_B3LYP-D4_kJ_per_mol": 77.9}, "rates": [{"celsius": 25, "barrier_by_ωB97M-V_kJ_per_mol": 92.2, "log10_of_the_rate_per_second_with_1_mol_per_L_of_etchant": {"ωB97M-V": -3.4, "PBE0-D3(BJ)": -0.6, "r²SCAN-D4": 4.9, "LC-ωPBE-D3(BJ)": -5.9, "ωB97M-V in C-PCM": -4.2}, "log10_of_the_dilute_rate_constant_from_the_separate_reactants_by_ωB97M-V_L_per_mol_s": -3.4}, {"celsius": 80, "barrier_by_ωB97M-V_kJ_per_mol": 102.4, "log10_of_the_rate_per_second_with_1_mol_per_L_of_etchant": {"ωB97M-V": -2.3, "PBE0-D3(BJ)": 0.0, "r²SCAN-D4": 4.6, "LC-ωPBE-D3(BJ)": -4.4, "ωB97M-V in C-PCM": -3.0}}], "net_reaction": {"about": "That bond's reaction with the neutral reagent, between separate molecules in the continuum with no explicit water, each at 1 mol/L but for water, which is pure. The path's own products may differ from these, as by taking up water. Against eight measured equilibria, ωB97M-V's net reactions are 28 kJ/mol (109%) too favourable for the four in which HF replaces a borate's OH, and 6 (47%) off on average for the rest.", "smiles": "CC(=O)OO + F[SiH]([GeH3])[GeH3] >> CC(=O)O + O[Si](F)([GeH3])[GeH3]", "free_energy_at_25_C_kJ_per_mol": {"ωB97M-V": -438.0, "PBE0-D3(BJ)": -428.2, "r²SCAN-D4": -424.7, "LC-ωPBE-D3(BJ)": -439.1, "CCSD(T)": -445.8, "ωB97M-V in C-PCM": -433.8}, "energy_without_thermal_terms_by_ωB97M-V_kJ_per_mol": -446.6}, "other_saddles_or_held_points": {"about": "These are the structures' own B3LYP-D4 energies, with no thermal terms, above the reactants' complex. None is on the paths above.", "list": [{"between": ["the reactants' complex", "the products' complex"], "is_a_saddle": true, "energy_kJ_per_mol": 62.6, "changing_bonds_ang": ["Si–H 1.58", "H–O 1.66", "O–O 1.73"]}]}, "starts_in_the_search": 7116, "series": ["Si–H, with F or GeH₃ on the centre, in which what changes is the number of GeH₃ groups on the centre", "MF–H with two M′H₃ groups, in which what changes is the elements M and M′", "Si(GeH₃)₂F–H with each etchant"], "structures_ang": {"the separate cluster": ["F -0.341 1.748 -1.459", "Si 0.264 0.346 -0.837", "Ge -1.561 -1.177 -0.564", "Ge 1.387 0.869 1.210", "H 1.224 -0.150 -1.858", "H -1.018 -2.527 -0.054", "H -2.564 -0.625 0.467", "H -2.293 -1.404 -1.901", "H 2.007 -0.420 1.783", "H 0.388 1.438 2.236", "H 2.507 1.903 0.978"], "the reactants' complex": ["F -0.824 0.201 4.312", "Si -0.664 0.113 2.659", "Ge 0.205 -2.088 2.271", "Ge 0.824 1.903 2.093", "H -2.056 0.311 2.193", "O -0.554 -0.007 -0.038", "O -1.390 0.978 -0.642", "C -0.715 1.764 -1.513", "C -1.598 2.863 -2.018", "O 0.450 1.593 -1.806", "O 2.340 -0.381 -1.141", "O 1.287 -2.693 -2.173", "O -1.189 -2.197 -1.223", "H 0.790 -2.643 3.587", "H 1.329 -2.061 1.218", "H -0.890 -3.058 1.781", "H 0.160 2.920 1.146", "H 1.254 2.651 3.375", "H 2.091 1.356 1.410", "H -0.845 -0.870 -0.509", "H -1.336 3.780 -1.464", "H -2.660 2.642 -1.859", "H -1.388 3.028 -3.083", "H 1.617 0.273 -1.264", "H 2.362 -0.538 -0.184", "H 1.721 -1.863 -1.846", "H 1.365 -2.658 -3.138", "H -0.311 -2.464 -1.610", "H -1.375 -2.854 -0.534"], "saddle 1": ["F -0.375 1.699 3.428", "Si -0.342 0.871 1.896", "Ge 1.825 -0.084 2.297", "Ge -2.297 -0.440 2.381", "H -0.455 2.144 1.131", "O -0.316 0.217 0.051", "O -0.378 -1.215 -0.053", "C 0.610 -1.733 -0.797", "C 0.533 -3.229 -0.824", "O 1.461 -1.062 -1.354", "O -0.285 2.588 -2.807", "O 1.844 1.660 -1.674", "O -1.931 1.221 -1.688", "H 2.199 -0.072 3.799", "H 2.934 0.706 1.558", "H 1.958 -1.550 1.824", "H -1.939 -1.857 2.893", "H -3.212 -0.643 1.149", "H -3.168 0.205 3.487", "H 0.594 2.273 -2.391", "H 0.724 -3.578 -1.849", "H 1.334 -3.615 -0.173", "H -0.434 -3.597 -0.463", "H -0.403 3.520 -2.558", "H -1.132 1.934 -2.290", "H 1.646 0.715 -1.468", "H 2.626 1.638 -2.246", "H -2.261 0.524 -2.280", "H -1.361 0.762 -0.978"], "intermediate 1": ["F -0.717 -0.103 3.921", "Si -0.650 -0.057 2.172", "Ge 1.284 -1.500 2.092", "Ge -0.308 2.320 2.175", "H -2.040 -0.571 2.055", "O -0.482 -0.163 0.261", "O -1.501 0.648 -0.372", "C -1.051 1.342 -1.423", "C -2.128 2.212 -1.998", "O 0.093 1.281 -1.843", "O 2.340 -0.173 -1.357", "O 1.615 -2.490 -1.972", "O -0.727 -2.434 -1.122", "H 2.533 -0.728 1.592", "H 1.145 -2.729 1.165", "H 1.648 -2.037 3.497", "H -1.595 3.097 2.553", "H 0.747 2.717 3.239", "H 0.181 2.907 0.830", "H -0.694 -1.604 -0.565", "H -1.884 3.257 -1.748", "H -3.117 1.964 -1.594", "H -2.121 2.110 -3.093", "H 2.596 -0.160 -0.420", "H 1.500 0.350 -1.408", "H 1.973 -1.531 -1.705", "H 2.118 -3.150 -1.463", "H -1.363 -2.253 -1.832", "H 0.605 -2.522 -1.638"], "saddle 2": ["F -0.743 0.941 0.877", "Si 0.334 0.217 2.016", "Ge -1.329 -1.040 3.200", "Ge 0.989 2.293 3.033", "H 1.562 -0.574 2.616", "O 1.295 -0.572 0.818", "O 0.785 -0.486 -0.732", "C 1.437 0.386 -1.459", "C 2.597 1.139 -0.890", "O 1.042 0.550 -2.626", "O -2.495 -0.169 -0.887", "O -1.192 -2.929 -3.671", "O -1.305 -0.402 -3.135", "H -2.735 -0.392 3.190", "H -0.928 -1.231 4.683", "H -1.492 -2.460 2.602", "H 2.245 2.889 2.347", "H -0.094 3.399 3.002", "H 1.370 2.075 4.518", "H -1.873 0.232 -0.241", "H 3.060 1.742 -1.679", "H 2.246 1.796 -0.080", "H 3.326 0.443 -0.453", "H -3.265 0.421 -0.908", "H -0.630 -3.406 -3.039", "H -1.240 -1.398 -3.349", "H -0.798 -3.109 -4.541", "H -0.357 -0.055 -2.969", "H -1.812 -0.301 -2.242"], "the products' complex": ["F 1.505 0.404 0.028", "Si 0.704 0.393 1.461", "Ge 2.372 0.243 3.169", "Ge -0.672 2.363 1.487", "H -1.066 -1.020 1.042", "O -0.180 -0.995 1.511", "O -1.439 0.826 -1.613", "C -0.453 0.726 -2.346", "C 0.271 1.917 -2.902", "O 0.065 -0.429 -2.707", "O -2.409 -1.037 0.077", "O 0.879 -3.273 0.249", "O -0.947 -2.609 -1.714", "H 3.328 1.449 3.086", "H 3.193 -1.054 3.014", "H 1.701 0.244 4.556", "H -0.506 3.083 2.842", "H -2.160 2.009 1.308", "H -0.246 3.333 0.369", "H -1.666 -2.311 -1.121", "H 1.281 1.951 -2.463", "H -0.265 2.842 -2.662", "H 0.389 1.812 -3.991", "H -0.397 -1.241 -2.293", "H -2.175 -0.323 -0.569", "H -3.259 -0.790 0.470", "H 1.799 -3.085 0.007", "H -0.249 -2.926 -1.090", "H 0.600 -2.503 0.792"]}, "run_times": ["search by a learned potential (OrbMol-v2) plus a model of solvation (29 atoms): 828 s on 32 vCPUs (AMD EPYC).", "convergence of saddles, with the descents to their ends, by B3LYP-D4 in C-PCM water, in PySCF, 3 runs (29 atoms): 976 to 2,085 s each on 16 vCPUs (AMD EPYC).", "relaxation of the lowest candidates by B3LYP-D4 in C-PCM water, in PySCF, 4 runs (29 atoms): 103 to 571 s each on 16 vCPUs (AMD EPYC, Intel Xeon).", "vibrations by B3LYP-D4 in C-PCM water, in PySCF, 5 runs (29 atoms): 693 to 1,010 s each on 32 vCPUs (AMD EPYC, Intel Xeon).", "search by a learned potential (OrbMol-v2) plus a model of solvation, 3 runs (11 to 18 atoms): 18 to 634 s each on 16 vCPUs (AMD EPYC).", "relaxation of the lowest candidates by B3LYP-D4 in C-PCM water, in PySCF, 5 runs (8 to 18 atoms): 30 to 246 s each on 4 vCPUs (AMD EPYC).", "vibrations by B3LYP-D4 in C-PCM water, in PySCF, 3 runs (8 to 11 atoms): 50 to 245 s each on 4 vCPUs (AMD EPYC).", "vibrations by B3LYP-D4 in C-PCM water, in PySCF, 2 runs (12 to 18 atoms): 107 to 214 s each on 16 vCPUs (AMD EPYC).", "search by a learned potential (OrbMol-v2) plus a model of solvation, 2 runs (8 to 9 atoms): 22 to 279 s each on 4 vCPUs (AMD EPYC).", "def2-TZVPD single points in PySCF, in four functionals in SMD water, and in ωB97M-V also in C-PCM and a vacuum, 5 runs (29 atoms): 781 to 1,336 s each on 8 vCPUs (AMD EPYC, Intel Xeon).", "def2-TZVPD single points in PySCF, in four functionals in SMD water, and in ωB97M-V also in C-PCM and a vacuum, 5 runs (8 to 18 atoms): 44 to 325 s each on 4 vCPUs (AMD EPYC)."]}